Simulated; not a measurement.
{"formula": "NbV2Mn3", "space_group": "P4/mmm", "property": "optical response and colour of a metal", "method": {"name": "r²SCAN", "program": "dft", "known_error": "In our tests on 21 metals, its reflectance near 633 nm missed the measured one by 4 percentage points in the median, but by 19 to 28 in copper, TiN and AuAl₂, and in an earlier test by 38 in VN."}, "notes": ["The spectrum is that of independent particles, without local fields or spin–orbit coupling. The free electrons' damping isn't calculated, but taken as 0.1 eV. The transitions between bands are smeared by 0.1 eV, and their lifetimes, which would smooth peaks and dips, are left out.", "A reflectance is a flat surface's at normal incidence, and the colour is that of its mirror reflection in daylight. They and ε are means over polarisations. The film is free-standing and has that mean ε, and the sunlight is AM1.5G. The sphere is far smaller than the wavelength, and a value for a range is a mean over photon energy. The dip is the lowest clear local minimum from 390 to 750 nm, and its place is only rough.", "These are the figures of the magnetic order that is given, and can change much with that order. The plasma energy and colour can be far off if the moments are false.", "The lowest plasmon is taken as the first energy at which ε₁ rises through zero with an ε₂ under 2, or under 5 if that zero is sharp. The strongest peak of energy loss can lie far higher. Over 8 eV ε₁ often grazes zero, so the plasmon can be many eV wide, and another zero could have counted. Its energy hasn't been tested against measurement.", "The remaining notes are on the crystal's structure and ground state.", "r²SCAN can give a metal moments that are too large, or that the real one lacks, and can choose the wrong order.", "r²SCAN's large moments on V made several metals' volumes over 5% too large in our tests."], "values": {"unscreened_plasma_energy_of_free_electrons_eV": 2.58, "least_unscreened_plasma_energy_over_polarisations_eV": 0.96, "polarisation_of_plasmon_and_onset": "across c", "lowest_plasmon_eV": 15.61, "interband_onset_eV": null, "reflectance_percent": {"450 nm": 53, "550 nm": 57, "633 nm": 60, "650 nm": 60}, "permittivity_at_633_nm": {"ε1": 1.7, "ε2": 31}, "dip_in_reflectance": {"wavelength_nm": 420, "reflectance_percent": 51}, "interband_ε2": {"0.5 eV": 67, "0.75 eV": 53, "1 eV": 37, "1.25 eV": 35, "1.5 eV": 37, "2 eV": 30, "3 eV": 19, "5 eV": 10}, "colour_CIELAB": {"L*": 80, "a*": 1, "b*": 5, "C*": 5}, "sunlight_absorbed_by_an_opaque_piece_percent": 41, "daylight_through_a_10_nm_film_percent": 17, "width_of_hyperbolic_range_eV": 0.0, "absorption_of_a_small_sphere_in_water_um2_per_um3": {"400 to 700 nm": 11, "700 to 1350 nm": 3.3}, "mean_interband_ε2_from_800_to_2500_nm": 44}, "structure": {"cell": {"a": 2.952, "c": 9.713}, "sites": [["Nb", "1a", 0, 0, 0], ["V", "2g", 0, 0, 0.3439], ["Mn", "1d", 0.5, 0.5, 0.5], ["Mn", "2h", 0.5, 0.5, 0.1953]], "relaxed_in": "r²SCAN", "starting_structure": "a calculated one from the Alexandria database"}, "ground_state": {"method": "r²SCAN", "program": "dft", "energy_above_hull_meV_per_atom": 14, "magnetic_order": "antiferromagnetic"}, "notes_on_the_results": {"notes": ["The free electrons' plasma energy is 2.58 eV (3.1 across c and 1.0 along c). The plasmon is given for light polarised across c, where the crystal conducts best. That polarisation's ε₁ first rises through zero at 0.46 eV, but with an ε₂ of 62 that is too damped to count as a plasmon. The lowest zero that is sharp, or has little loss, is the plasmon at 15.61 eV.", "For light polarised across c, the ε₂ of the transitions between bands is already over 1 at 0.3 eV, the lowest energy that is looked at, so no onset is given. A clear window, in which it stays under 1 just above the plasmon, is looked for only where the plasmon lies under 5 eV.", "At 633 nm, by axis, ε is −0.70 + 32i across c and 6.6 + 30i along c. Depending on the polarisation, it reflects 61% across c and 57% along c, a contrast of 4 points.", "The absorption of a small sphere of it in water has no strong, clear peak between 0.5 and 5 eV, but rises to 45 μm² per μm³ by 5 eV. The sphere's plasmon needs ε₁ near −3.5 and a small ε₂.", "From 2.64 eV to 2.89 eV, ε₁ is negative for one polarisation and positive for another, and that is the widest of several such stretches. But to count as hyperbolic it has to be larger in size than ε₂ in both, and no such range is 0.05 eV wide. Within that stretch it comes nearest at 2.76 eV, where ε is 2.0 + 20i across c and −0.94 + 20i along c."]}, "run_times": {"this_property": ["r²SCAN single point with independent-particle optics (12 atoms, 576 k-points, 288-point k-mesh for the optics, 200 bands, k·p interpolation between the k-points, spin-polarised): 91 s on 16 vCPUs (AMD EPYC)."]}}